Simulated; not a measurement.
{"material": "amorphous SiO₂/largely crystalline HfO₂ with an oxide layer of 75% Ba and 25% Sr", "family": "dipole layers between amorphous silica and largely crystalline hafnia", "design": {"dopant": "Sr", "codopant": "Ba", "share": 75}, "added_cations_1e14_per_cm2": {"Ba": 5.44, "Sr": 1.81}, "method": "Learned potentials made this structure. NEP89 quenched the two films, and PET-MAD relaxed them, and then, with every mass set to 25 u, melted the middle of the stack at 5000 K, held it at 3200 K for 4.5 ps, cooled it to 1400 K in 9 ps and then to 100 K, and relaxed it. r²SCAN at 500 eV (PAW, Γ point, dipole correction) then relaxed it for up to 12 steps, towards 0.12 eV/Å. Atoms tagged 0 stayed where the potentials put them, and those tagged 2 moved as one body. The undoped stacks' and crystalline oxides' values were calculated beforehand in the DFT code, with the same PAW files. A threshold shift is the vacuum step of a blank, which is the same stack with a layer of HfO₂, less this stack's.", "check_against_measurements": "This method missed its check: for six elements, differences between mean shifts were 0.32 V off, where 0.25 was allowed and predicting no change gives 0.44. That supports a large change's direction, and not its size. The other quantities are unchecked. No measured shift was compared for Ba. Measured with Sr alone, in other stacks: the most negative of five caps of unknown dose (Kirsch et al., Applied Physics Letters, 2008), whose shifts were 0.25 to 0.6 V in size (Sivasubramani et al., VLSI Symposium 2007).", "limits": "There is no silicon channel, gate metal or fixed charge, and the layer was put at the interface by hand. The potentials have no explicit long-range electrostatics. PET-MAD's energies favour large dipoles more than r²SCAN's do, so it probably exaggerates differences between layers. The slab's free faces can set its gap. The melt's height is fixed by an assumed volume for each oxide, which the added thickness mostly repeats.", "note": "This is one small glass. Its step scatters from glass to glass by 0.6 to 1.2 V, depending on the layer, so only the mean of many is a prediction. A state's shares are as the DFT code divides it among the atoms, and another division would give other shares.", "zero_of_the_shifts": "The blank only adds HfO₂ to HfO₂, which should shift nothing, yet its vacuum step lies 0.26 ± 0.05 V from that of the stack with no layer, for an unknown cause. So the zero of these shifts is unsure by about that much, and those from the blank were mostly more negative than the measured ones.", "threshold_shift_of_all_cells_V": {"mean": -1.369, "standard_error": 0.078, "cells": 128, "mean_from_the_stack_with_no_layer": -1.104}, "r2SCAN": {"vacuum_step_hafnia_less_silica_eV": 0.341, "slab_gap_eV": 3.827, "highest_filled_state_shares": {"O": 0.95, "Si": 0.0, "Hf": 0.04, "Ba": 0.0, "Sr": 0.0}, "lowest_empty_state_shares": {"O": 0.67, "Si": 0.31, "Hf": 0.0, "Ba": 0.02, "Sr": 0.0}, "threshold_shift_V": -1.968, "largest_force_left_eV_per_angstrom": 0.485, "dopants": {"Ba": {"effective_coordination_number": 5.71, "oxygen_bond_angstrom": 2.739, "share_of_its_oxygens_on_Si": 0.52, "share_of_its_oxygens_on_Hf": 0.59}, "Sr": {"effective_coordination_number": 4.77, "oxygen_bond_angstrom": 2.533, "share_of_its_oxygens_on_Si": 0.25, "share_of_its_oxygens_on_Hf": 0.75}}, "Si_O_Si_bridges": 41, "oxygens_on_one_Si": 14, "O_O_bonds": 0}, "structure_from_the_learned_potentials": {"cell_angstrom": [10.5, 10.5, 30.0], "elements": "O O O Si O Si Si Si O O O O O O Si O Si Si O O O O O O Si O Si O O Si Si Si O Si O O O Si Si O O O O O O O O Si O O O Si O Si O O O O O O Si O Si O Si O Si O Si O Si O O O O O O O Hf O O O O O O Hf Hf Hf O Hf O Hf O O Hf O O O O O O O O O O Hf O O Hf O O O O Hf O Hf Hf O O O O Hf O Hf O O Hf O O O Hf Hf O O Hf Hf Hf Hf O Hf Hf O O Hf Ba O O Sr Ba O Ba O O O Ba Ba Sr O O Ba", "tags": "1010001111111110011110001100010101011111001110111010111000000010011100001121121121221222111112221212112112221122111122222121122111112122222122211111111111111111", "positions_angstrom": [[4.46, 8.679, 11.205], [4.009, 0.845, 5.982], [10.45, 0.299, 11.857], [4.506, 9.771, 6.097], [3.148, 3.468, 6.449], [2.521, 4.906, 7.046], [2.579, 5.856, 9.726], [9.007, 2.971, 9.437], [0.167, 2.26, 16.608], [9.885, 5.117, 11.54], [8.44, 1.923, 12.111], [1.171, 5.054, 15.816], [1.796, 4.674, 10.55], [3.694, 0.014, 13.12], [4.171, 4.054, 15.89], [4.399, 2.02, 8.342], [7.486, 9.611, 6.288], [4.873, 1.123, 9.719], [4.086, 4.832, 14.471], [9.455, 3.885, 14.848], [0.018, 8.528, 13.325], [7.993, 0.663, 6.147], [10.472, 0.589, 6.532], [8.596, 8.468, 5.874], [3.457, 9.888, 11.694], [6.233, 6.687, 11.589], [9.773, 7.464, 6.43], [3.448, 8.718, 5.386], [9.188, 4.302, 8.559], [9.582, 2.332, 15.372], [3.411, 1.947, 7.045], [10.06, 5.176, 15.637], [0.634, 7.739, 5.54], [10.004, 1.673, 12.585], [2.069, 1.305, 7.703], [1.974, 9.156, 11.618], [0.666, 2.893, 12.426], [0.389, 9.26, 11.943], [0.434, 4.005, 11.212], [7.699, 3.423, 10.259], [2.666, 6.396, 6.338], [0.243, 10.16, 8.927], [10.227, 8.398, 10.667], [3.536, 0.598, 10.524], [10.112, 1.388, 14.164], [9.349, 5.873, 6.357], [5.835, 10.299, 9.617], [9.394, 8.043, 14.49], [1.691, 7.235, 9.366], [8.902, 1.745, 8.425], [5.731, 1.974, 10.827], [9.834, 4.478, 7.071], [3.79, 6.252, 10.698], [7.051, 2.696, 11.59], [10.413, 2.83, 10.167], [1.863, 9.152, 7.226], [10.144, 7.732, 8.007], [6.03, 9.548, 5.516], [9.42, 3.087, 6.266], [0.948, 4.583, 7.22], [9.185, 1.55, 6.825], [3.348, 5.159, 8.403], [5.062, 7.253, 10.714], [7.209, 9.273, 7.851], [2.166, 7.961, 6.112], [5.701, 3.591, 16.132], [0.495, 8.438, 9.214], [6.368, 3.532, 12.723], [1.078, 0.036, 7.587], [4.611, 9.432, 7.695], [5.838, 8.989, 8.649], [5.655, 7.423, 9.038], [7.913, 0.336, 17.929], [9.404, 5.304, 17.106], [1.672, 4.361, 24.562], [8.092, 4.299, 20.628], [8.362, 2.989, 18.453], [4.111, 0.852, 24.612], [6.676, 2.055, 17.099], [5.626, 4.346, 20.949], [1.707, 2.614, 22.605], [3.018, 2.86, 15.907], [1.671, 0.861, 24.558], [6.924, 7.855, 24.563], [0.615, 0.926, 21.047], [5.549, 4.355, 23.089], [0.3, 4.357, 23.086], [8.217, 6.104, 24.186], [3.431, 6.183, 19.371], [9.514, 4.636, 19.192], [5.817, 5.835, 18.736], [1.813, 5.974, 20.495], [5.754, 2.714, 18.876], [4.114, 4.354, 24.613], [5.548, 0.853, 23.09], [9.361, 0.856, 24.614], [4.998, 9.052, 18.457], [1.709, 9.605, 22.604], [7.873, 8.109, 14.043], [9.364, 4.356, 24.612], [2.979, 2.86, 18.622], [0.234, 9.976, 18.827], [9.68, 2.608, 22.796], [0.515, 7.793, 20.864], [0.99, 5.383, 18.663], [8.215, 9.603, 24.188], [9.685, 9.609, 22.799], [4.432, 2.603, 22.799], [4.635, 9.596, 20.313], [3.639, 4.966, 17.171], [6.959, 6.106, 22.603], [9.683, 6.106, 22.793], [3.041, 8.446, 20.474], [4.379, 4.331, 19.253], [5.889, 7.909, 20.924], [1.629, 3.721, 17.341], [8.214, 2.606, 24.189], [4.433, 9.602, 22.796], [6.96, 9.6, 22.605], [6.923, 4.358, 24.559], [1.673, 7.854, 24.556], [7.069, 2.528, 20.422], [1.71, 6.102, 22.6], [9.524, 1.235, 18.623], [8.117, 1.846, 15.726], [4.434, 6.103, 22.796], [0.298, 0.859, 23.089], [5.748, 0.76, 20.952], [2.989, 0.537, 20.042], [0.343, 4.522, 20.953], [1.446, 9.644, 20.464], [1.929, 2.434, 20.413], [9.365, 7.854, 24.609], [8.584, 1.224, 20.385], [0.3, 7.855, 23.084], [5.552, 7.853, 23.089], [2.964, 6.103, 24.185], [2.963, 2.605, 24.187], [4.113, 7.853, 24.613], [6.875, 6.002, 20.406], [2.965, 9.602, 24.187], [6.957, 2.604, 22.606], [6.92, 0.854, 24.559], [4.333, 7.236, 17.739], [6.721, 5.668, 14.2], [2.612, 7.979, 17.01], [8.604, 6.523, 19.497], [6.991, 9.302, 16.096], [8.321, 6.411, 10.27], [0.477, 2.814, 19.003], [8.239, 9.196, 20.413], [5.254, 7.322, 16.012], [9.642, 8.757, 15.898], [5.501, 0.692, 16.427], [3.796, 2.606, 12.965], [2.763, 7.021, 14.64], [0.205, 7.666, 17.704], [9.802, 6.436, 14.655], [2.946, 4.178, 20.772], [3.171, 0.298, 16.937]]}, "structure_after_r2SCAN": {"cell_angstrom": [10.5, 10.5, 30.0], "elements": "O O O Si O Si Si Si O O O O O O Si O Si Si O O O O O O Si O Si O O Si Si Si O Si O O O Si Si O O O O O O O O Si O O O Si O Si O O O O O O Si O Si O Si O Si O Si O Si O O O O O O O Hf O O O O O O Hf Hf Hf O Hf O Hf O O Hf O O O O O O O O O O Hf O O Hf O O O O Hf O Hf Hf O O O O Hf O Hf O O Hf O O O Hf Hf O O Hf Hf Hf Hf O Hf Hf O O Hf Ba O O Sr Ba O Ba O O O Ba Ba Sr O O Ba", "tags": "1010001111111110011110001100010101011111001110111010111000000010011100001121121121221222111112221212112112221122111122222121122111112122222122211111111111111111", "positions_angstrom": [[4.388, 8.666, 11.103], [4.009, 0.845, 5.982], [10.368, 0.306, 11.899], [4.506, 9.771, 6.097], [3.148, 3.468, 6.449], [2.521, 4.906, 7.046], [2.571, 5.852, 9.731], [8.999, 2.974, 9.439], [-0.006, 2.543, 16.561], [9.868, 5.092, 11.527], [8.386, 1.92, 12.003], [1.084, 5.809, 15.694], [1.747, 4.695, 10.508], [3.768, -0.148, 13.126], [3.917, 4.624, 15.771], [4.399, 2.02, 8.342], [7.486, 9.611, 6.288], [4.865, 1.138, 9.74], [3.924, 5.395, 14.364], [9.791, 4.166, 14.582], [-0.049, 8.565, 13.325], [7.993, 0.663, 6.147], [10.472, 0.589, 6.532], [8.596, 8.468, 5.874], [3.44, 9.884, 11.655], [6.226, 6.757, 11.578], [9.773, 7.464, 6.43], [3.448, 8.718, 5.386], [9.188, 4.302, 8.559], [9.507, 2.706, 15.262], [3.411, 1.947, 7.045], [10.006, 5.528, 15.434], [0.634, 7.739, 5.54], [9.915, 1.697, 12.585], [2.069, 1.305, 7.703], [1.93, 9.203, 11.641], [0.6, 2.855, 12.403], [0.338, 9.285, 11.941], [0.43, 3.983, 11.213], [7.66, 3.465, 10.196], [2.666, 6.396, 6.338], [0.243, 10.16, 8.927], [10.214, 8.4, 10.663], [3.525, 0.582, 10.506], [9.852, 1.531, 14.186], [9.349, 5.873, 6.357], [5.835, 10.314, 9.606], [9.159, 8.31, 14.39], [1.706, 7.26, 9.359], [8.902, 1.745, 8.425], [5.719, 1.982, 10.852], [9.834, 4.478, 7.071], [3.803, 6.22, 10.675], [7.033, 2.759, 11.543], [10.418, 2.832, 10.13], [1.863, 9.152, 7.226], [10.144, 7.732, 8.007], [6.03, 9.548, 5.516], [9.42, 3.087, 6.266], [0.948, 4.583, 7.22], [9.185, 1.55, 6.825], [3.348, 5.159, 8.403], [5.04, 7.25, 10.68], [7.209, 9.273, 7.851], [2.166, 7.961, 6.112], [5.426, 4.024, 15.96], [0.492, 8.436, 9.222], [6.434, 3.627, 12.703], [1.078, 0.036, 7.587], [4.611, 9.432, 7.695], [5.838, 8.989, 8.649], [5.655, 7.423, 9.038], [7.783, 0.871, 17.59], [9.479, 5.316, 16.957], [1.579, 4.842, 24.457], [7.985, 4.751, 20.543], [8.101, 3.434, 18.378], [4.018, 1.333, 24.507], [6.528, 2.551, 16.957], [5.522, 4.806, 20.813], [1.614, 3.096, 22.5], [2.765, 3.43, 15.829], [1.578, 1.342, 24.453], [6.831, 8.337, 24.458], [0.526, 1.443, 20.931], [5.456, 4.836, 22.984], [0.207, 4.839, 22.981], [8.124, 6.585, 24.081], [3.343, 6.693, 19.274], [9.351, 5.07, 19.099], [5.699, 6.279, 18.618], [1.749, 6.537, 20.399], [5.531, 3.129, 18.72], [4.021, 4.835, 24.508], [5.455, 1.334, 22.985], [9.268, 1.338, 24.509], [4.914, 9.574, 18.382], [1.616, 10.087, 22.499], [7.71, 8.597, 13.836], [9.271, 4.837, 24.507], [2.688, 3.438, 18.545], [0.092, 10.473, 18.716], [9.587, 3.09, 22.691], [0.387, 8.289, 20.746], [0.853, 5.929, 18.617], [8.122, 10.085, 24.083], [9.592, 10.09, 22.694], [4.339, 3.085, 22.694], [4.512, 10.066, 20.25], [3.47, 5.508, 17.085], [6.866, 6.588, 22.498], [9.59, 6.588, 22.688], [2.916, 8.889, 20.422], [4.233, 4.808, 19.158], [5.794, 8.364, 20.808], [1.377, 4.323, 17.229], [8.121, 3.087, 24.084], [4.34, 10.084, 22.691], [6.867, 10.082, 22.5], [6.83, 4.839, 24.454], [1.58, 8.336, 24.451], [6.918, 2.973, 20.277], [1.616, 6.584, 22.495], [9.387, 1.704, 18.412], [7.926, 2.671, 15.532], [4.341, 6.585, 22.691], [0.204, 1.341, 22.984], [5.636, 1.239, 20.837], [2.892, 0.941, 19.842], [0.322, 4.889, 20.844], [1.346, 10.161, 20.362], [1.626, 3.127, 20.35], [9.272, 8.335, 24.504], [8.426, 1.646, 20.187], [0.207, 8.336, 22.979], [5.459, 8.334, 22.984], [2.871, 6.584, 24.08], [2.87, 3.086, 24.082], [4.02, 8.334, 24.508], [6.749, 6.463, 20.291], [2.872, 10.084, 24.082], [6.864, 3.085, 22.501], [6.827, 1.336, 24.454], [4.231, 7.762, 17.669], [6.532, 5.961, 14.138], [2.557, 8.568, 16.965], [8.465, 6.955, 19.316], [6.809, 9.72, 15.917], [8.311, 6.38, 10.286], [0.21, 3.349, 18.863], [8.163, 9.646, 20.307], [5.153, 7.804, 15.939], [9.429, 8.982, 15.81], [5.336, 1.237, 16.081], [4.393, 2.335, 13.696], [2.814, 7.707, 14.5], [0.199, 8.144, 17.593], [9.254, 6.66, 14.581], [2.862, 4.721, 20.701], [3.028, 0.902, 17.152]]}, "run_times": ["melt and quench of 2 cells with the learned potential PET-MAD, 64 runs (160 atoms): 3,698 to 8,943 s each on 4 vCPUs (AMD EPYC, Intel Xeon).", "r²SCAN relaxation, 128 runs (160 atoms): 133 to 767 s each on 16 vCPUs (AMD EPYC, Intel Xeon).", "HSE06 single point, 4 runs (160 atoms): 456 to 1,087 s each on 16 vCPUs (AMD EPYC, Intel Xeon)."]}